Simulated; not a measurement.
{"formula": "KLiTlI3", "space_group": "P2_1/m", "property": "Bader charges", "method": {"name": "r²SCAN+rVV10, with Bader's analysis of the density", "program": "our DFT code", "known_error": "In our tests on over 100 crystals, our DFT code's and VASP's mean charges of an element differed by 0.01 e in the median, and by about 0.3 e at most, in perchlorates, where our DFT code's match a calculation with all the electrons."}, "notes": ["Sites are numbered by element in the order of the structure's list, and are given only where an element's atoms differ by 0.05 e or more.", "A Bader charge is not an oxidation state: in a salt it's usually smaller, and in an alloy it also counts how the atoms share the space.", "Our own script averages the atoms' charges, and gives any maximum of the density on a bond between two like atoms of a non-metal or metalloid to those atoms.", "The values leave out spin–orbit coupling.", "The remaining notes are on the crystal's structure and ground state.", "Without spin–orbit coupling, the gap in r²SCAN+rVV10 of a halide of Tl or Pb is typically about 10% too narrow.", "With spin–orbit coupling a gap in r²SCAN+rVV10 is usually too narrow, so it needn't be nearer the real one than the gap without."], "structure": {"cell": {"a": 10.291, "b": 4.652, "c": 10.433, "beta": 99.87}, "sites": [["K", "2e", 0.165, 0.25, 0.2083], ["Li", "2e", 0.0884, 0.25, 0.6007], ["Tl", "2e", 0.6462, 0.25, 0.1558], ["I", "2e", 0.0993, 0.25, 0.8605], ["I", "2e", 0.5947, 0.25, 0.8309], ["I", "2e", 0.8186, 0.25, 0.5009]], "relaxed_in": "r²SCAN+rVV10", "starting_structure": "a calculated one from the Alexandria database"}, "values": {"mean_charges_e": {"K": 0.84, "Li": 0.89, "Tl": 0.59, "I": -0.77}, "charges_of_unlike_sites_e": {"I1": -0.78, "I2": -0.67, "I3": -0.87}, "mean_basin_volumes_Å3": {"K": 23.0, "Li": 4.1, "Tl": 34.0, "I": 55.6}}, "ground_state": {"method": "r²SCAN+rVV10", "program": "our DFT code", "energy_above_hull_meV_per_atom": 40, "magnetic_order": "none"}, "notes_on_the_results": {"notes": ["The basins leave out 7% of the cell, where the density is under 0.001 electrons per bohr³."]}, "run_times": {"this_property": ["Our DFT code, r²SCAN+rVV10 single point with Bader charges (12 atoms, 72 k-points): 15 s on 16 vCPUs (Intel Xeon)."]}}